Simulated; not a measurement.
{"step": "Pt(CH3)(CO)2* → Pt(CO)2* + CH3*", "face": "PtSi(011)", "about": "Part of a network of reactions for the thermal atomic layer deposition of PtSi on itself. The slab was cut from the crystal at rev-vdW-DF2's lattice (a = 5.657, b = 3.626, c = 5.967 Å), and is 8.2 Å thick, with its lowest 50% of atoms held and Si outermost. In rev-vdW-DF2 it had the lowest surface energy of 37 endings of 9 low-index faces that aren't polar, each in its smallest cell, at chemical potentials midway between those of the film's equilibria with its two neighbouring solids. In rev-vdW-DF2's tests of this slab with Cl, CO and an adatom, a finer k-mesh than the energies' moved an energy of adsorption by up to 0.02 eV (1.4%), and more held layers by 0.11 eV (9.7%), where the percentages are of those energies' mean size.", "method": "Plane-wave PAW DFT in our DFT code. rev-vdW-DF2 made the structures and vibrations, from starts that learned potentials proposed, and r²SCAN+rVV10, optB88-vdW and RPBE are single points on those structures. optB88-vdW is close kin to rev-vdW-DF2, so their agreement shows little, and RPBE has no dispersion, so it binds large fragments too weakly. A star marks what is adsorbed. Each fragment is alone in its cell on a clean face, where a film that grows is crowded and rough. Energies are electronic, with no zero-point energy unless they say so. The slab is Pt48Si48, with its lowest 48 atoms held, in a cell of 1.58 nm² by 25 Å, with a dipole correction. Its k-mesh is 2×2 shifted for structures and 2×2 shifted for energies, which are extrapolated from a Gaussian smearing of 0.2 eV. Each energy had a search for lower electronic states. rev-vdW-DF2's also tested for a magnet, and the other methods have spin only where it found one. Wavenumbers are with the slab held still, so by the reduced mass the stretch of a bond to one of its atoms is too low, by up to about half where that atom is much the lighter. Reactants and products are each at their lowest found, and apart, from runs that aren't among those timed here. Atoms count as bonded within 1.22 times the sum of their covalent radii plus 0.1 Å, and hollows of different stacking aren't told apart.", "search": "The learned potential PET-MAD began 18 scans and 40 guesses with the bonds half made, and refined the lowest, which it also tried at 24 other places. Another learned potential climbed from 32 copies of the lowest tops. DFT tried 3 of the lowest paths, and a lower one may exist. Moves between sites and conformers are taken to be faster than the step. One calculator jumped between all these structures, which is the likely cause of any warning on its trajectory's energy.", "known_errors": ["Against 15 barriers of small molecules on Ru, Rh, Ir and NiAl, derived from measurements (three are those of functionals that match molecular beams, one of them RPBE), the mean absolute error was 0.41 eV (46% of the mean size) in rev-vdW-DF2, 0.50 (55%) in r²SCAN+rVV10, 0.35 (39%) in optB88-vdW and 0.16 (18%) in RPBE. On average rev-vdW-DF2 put the 7 from the gas 0.56 eV (77%) too low, the 5 splittings on the surface 0.29 eV (31%) too low and the 3 recombinations 0.28 eV (22%) too high. In rev-vdW-DF2, 29 differences between them of over 0.2 eV (0.87 on average) were 58% off, and 86% had the right sign. So rev-vdW-DF2 missed our pass mark (0.2 eV and 25%, with differences under 50% off and 85% right in sign). RPBE met it. Trends between faces are barely tested. No measured case had a halogen, a precursor or a large ligand, or was on Mo or a silicide.", "In all 26 whole reactions that were checked against tabulated enthalpies (of metal halides, carbonyls and RuO₄), all four methods put the way from the gaseous precursor to the film too far uphill, by a mean 1.6 to 1.9 eV a molecule (47% to 57% of the mean size). Their spread doesn't show this error, and how it's shared among the steps is unknown.", "A random 162 steps were searched again on PET-MAD alone, about three times as hard and from another seed. In rev-vdW-DF2 its top was over 0.1 eV lower (about 14% of a typical barrier) in 24, and that much higher in 11. Only 10 of the lower ones were converged saddles that lead to the products, and those were at most 0.5 eV lower.", "As a test of the program alone, VASP made r²SCAN+rVV10 single points on the same structures for 1099 steps of smaller fragments without spin. Its barriers differed from our DFT code's by a mean 0.004 eV (0.6% of their mean size), and by at most 0.03."], "outcome": "The top is a saddle that was converged on DFT's forces, with a negative curvature along its mode. DFT relaxations from its two sides gave the structures before and after it. Those could stop at 0.05 eV/Å, so either may be a shelf and no true minimum.", "top_above_the_reactants_eV": {"rev-vdW-DF2": 0.11, "r²SCAN+rVV10": 0.06, "optB88-vdW": 0.16, "RPBE": 0.19, "range": "0.13 eV, 100% of their mean size (0.10 eV without RPBE)"}, "reaction_energy_eV": {"rev-vdW-DF2": -1.66, "r²SCAN+rVV10": -1.92, "optB88-vdW": -1.59, "RPBE": -1.69, "range": "0.33 eV, 19% of their mean size (0.33 eV without RPBE)", "signs": "agree"}, "rates": {"about": "By transition-state theory, at kT/h over the highest in free energy of the top and the two sides, with no tunnelling, diffusion or count of equivalent paths. Where two fragments meet, a constant is per site, and is to be multiplied by both coverages. The adsorbate's atoms vibrate harmonically on a rigid slab, with imaginary modes and those under 50 cm⁻¹ raised to that, which understates the entropy of what is loosely bound.", "°C": [200, 300, 400], "forward": {"rev-vdW-DF2_zero_point_change_to_the_top_eV": -0.04, "rev-vdW-DF2_prefactor_over_the_top_at_300_°C_per_s": "4.8e+12", "log10_rate_constant_per_s": {"rev-vdW-DF2": [11.9, 12.1, 12.2], "r²SCAN+rVV10": [12.4, 12.5, 12.5], "optB88-vdW": [11.3, 11.6, 11.8], "RPBE": [11.1, 11.4, 11.6], "range": [1.3, 1.1, 0.9], "range_without_RPBE": [1.1, 0.9, 0.7]}}, "backward": {"rev-vdW-DF2_zero_point_change_to_the_top_eV": -0.02, "rev-vdW-DF2_prefactor_over_the_top_at_300_°C_per_s": "4.1e+12", "log10_rate_constant_per_s": {"rev-vdW-DF2": [-6.1, -2.9, -0.5], "r²SCAN+rVV10": [-8.4, -4.7, -2.1], "optB88-vdW": [-6.0, -2.7, -0.4], "RPBE": [-7.2, -3.7, -1.3], "range": [2.4, 2.0, 1.7], "range_without_RPBE": [2.4, 2.0, 1.7]}}}, "in_rev-vdW-DF2": {"apart": {"Pt(CH3)(CO)2*": "Pt to 1 Pt and 2 Si", "Pt(CO)2*": "Pt to 2 Pt and 2 Si", "CH3*": "C to 1 Si"}, "along_the_path": {"before": {"eV_against_the_top_on_the_structures_mesh": -0.09, "parting_Pt1–C2_Å": 2.19, "bonded": "Pt to 1 Pt and 2 Si"}, "top": {"eV_against_the_top_on_the_structures_mesh": 0.0, "parting_Pt1–C2_Å": 2.31, "bonded": "Pt to 1 Pt and 2 Si"}, "after": {"eV_against_the_top_on_the_structures_mesh": -1.36, "parting_Pt1–C2_Å": 3.7, "bonded": "Pt to 2 Pt and 1 Si; C to 1 Si"}}, "at_the_top": {"bonds_to_the_slab_Å": {"Pt1–Si(s)": [2.47, 2.49], "Pt1–Pt(s)": [2.98]}, "own_bonds_Å": {"Pt1–C2": 2.31, "C2–H3": 1.1, "C2–H4": 1.1, "C2–H5": 1.1, "Pt1–C6": 1.94, "C6–O7": 1.15, "Pt1–C8": 1.93, "C8–O9": 1.15}, "bader_charge_e": -0.38, "bader_charges_e": {"Pt1": -0.05, "C2": -0.26, "H3": 0.03, "H4": 0.05, "H5": 0.04, "C6": 1.0, "O7": -1.1, "C8": 1.0, "O9": -1.1}, "work_function_eV": {"clean": 5.07, "with_it": 4.76}, "d_band_centre_of_the_bonded_atoms_when_clean_eV": -3.52, "largest_move_of_a_slab_atom_Å": 0.11, "wavenumbers_cm-1": "116i 35 37 51 64 67 83 105 107 165 314 356 372 382 406 443 471 672 780 1155 1396 1414 2005 2030 2954 3040 3061", "structure_Å": "Pt1 0.00 0.00 1.62; C2 0.46 2.15 2.32; H3 1.48 2.52 2.18; H4 0.32 1.89 3.37; H5 -0.28 2.91 2.03; C6 -1.83 0.03 2.27; O7 -2.89 0.07 2.70; C8 1.62 -0.78 2.33; O9 2.57 -1.24 2.77; Pt(s) -1.30 0.46 -1.03; Si(s) 0.68 1.67 -0.11; Si(s) -0.51 -1.71 -0.09"}}, "run_times": ["a search for a fragment's poses with the learned potential PET-MAD (105 atoms): 1,014 s on 16 vCPUs (AMD EPYC).", "a search for a step's saddles with the learned potential PET-MAD (105 atoms): 1,659 s on 16 vCPUs (AMD EPYC).", "rev-vdW-DF2 search for a saddle and its ends in our DFT code, with the learned potential PET-MAD choosing the steps, 2 runs (105 atoms): 1,319 to 3,856 s each on 16 vCPUs (Intel Xeon).", "rev-vdW-DF2 relaxation of a slab in our DFT code (96 atoms): 43 s on 16 vCPUs (AMD EPYC).", "rev-vdW-DF2 single point on a slab in our DFT code, with a search for lower electronic states, 3 runs (96 to 105 atoms): 25 to 494 s each on 16 vCPUs (AMD EPYC, Intel Xeon).", "r²SCAN+rVV10 single point on a slab in our DFT code, with a search for lower electronic states, 2 runs (96 to 105 atoms): 137 to 184 s each on 16 vCPUs (AMD EPYC).", "optB88-vdW single point on a slab in our DFT code, with a search for lower electronic states, 2 runs (96 to 105 atoms): 42 to 54 s each on 16 vCPUs (AMD EPYC).", "RPBE single point on a slab in our DFT code, with a search for lower electronic states, 2 runs (96 to 105 atoms): 25 to 73 s each on 16 vCPUs (AMD EPYC, Intel Xeon).", "searches for saddles and their ends with a learned potential, and not DFT (105 atoms): 24 s on one shared H100.", "rev-vdW-DF2 force constants of an adsorbate by finite differences in our DFT code, 2 runs (105 atoms): 740 to 844 s each on 16 vCPUs (AMD EPYC, Intel Xeon)."]}